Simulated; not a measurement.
{"material": "amorphous Ti₀.₇Y₀.₃O₁.₈₅ on AlGaAs₂", "family": "amorphous insulators on silicon, germanium and other cubic channels", "design": {"channel": "AlGaAs2", "host": "Ti", "guest": "Y", "share": 0.3, "nitrogen": 0}, "what": "one periodic stack of amorphous Ti₀.₇Y₀.₃O₁.₈₅ and AlGaAs₂(001), with two interfaces", "formula": "Al24Ga24Ti32Y14As40O97", "method": "A stack is periodic, with two abrupt interfaces on AlGaAs₂(001), and has no native oxide, interlayer, hydrogen or fixed charge. Both of the channel's faces end in Al and Ga. The insulator has just enough extra anions to take the electrons of the faces' cut bonds. The channel is an unstrained, ordered cell of eight atoms, and not a random alloy. The insulator was melted and quenched between the faces by the learned potential PET-MAD, with every mass set to 25 u, under restraints that keep the channel whole, its back bonds free of anions, the anions apart and the film unpolarised. Then r²SCAN relaxed it for up to about eight steps at one k-point, with the channel's inner planes held, and lined up the two sides by the potentials at their atoms. The insulator's edges are medians over 6 cells of the glass alone, which PET-MAD quenched and r²SCAN relaxed. They are from PBE0 with 1/ε∞ of exact exchange, in one snapshot of PET-MAD's zero-point and 300 K vibrations. The channel's edges are HSE06's at r²SCAN's lattice, with the valence edge raised as spin–orbit coupling raises r²SCAN's. The code is our DFT code, but for the channel's lattice and spin–orbit shift and the glass's ε∞, which are VASP's.", "check_against_measurements": {"summary": "This method failed its check, against internal photoemission from one group on 12 channels and photoemission from seven groups on silicon. Between channels, a change in the insulator's conduction edge over the channel's valence edge was 0.68 eV off (root mean square), where 0.5 was allowed and predicting no change gives 0.70. A change of insulator was 0.69 eV off for electrons, against 0.64, and 0.87 for holes, against 0.92. Without silica, both were about twice as far off as predicting no change. Against internal photoemission, the conduction edges of insulators other than silica lay 0.5 eV too low on silicon, on average, and 0.5 eV too high on germanium. Barriers for holes were 0.7 eV too high on average, and Al₂O₃'s and HfO₂'s on silicon 0.9 to 2.3 eV too high. Nine of the alloy channels weren't compared, SiGe among them. The channel's gap, which the barrier for electrons subtracts, is unchecked, as are the density, the permittivity and the bonds.", "properties": {}}, "caveats": ["The potential feels no long-range field, and it sets where the ions near the interface end up, and so the interface's dipole. Melting eight pairs again in r²SCAN moved their mean barriers by up to 0.7 eV, and the standard errors leave that out.", "A stack has a gap if r²SCAN gives it over 0.3 eV at its one k-point. The others are averaged in, and the mean is unsound if they are the majority.", "By our own rule, a cell is partly crystallised if its cations' strongest Bragg peak is over half a perfect crystal's. Glassy ones have 0.15 to 0.4 of it, and some lie between.", "The hybrid's gaps of these glasses can miss those of real films by about 2 eV either way. Silica's is 9.9 eV against a measured 8.9 (Afanas'ev and Stesmans, 2000)."], "this_stack": {"electron_barrier_ev": 0.23, "hole_barrier_ev": 2.94, "r2scan_gap_at_one_k_point_ev": 1.318}, "mean_of_all_stacks": {"electron_barrier_ev": 0.202, "hole_barrier_ev": 2.969, "percent_with_a_gap": 100.0}, "partly_crystallised": false, "strongest_bragg_peak_of_the_cations": 0.262, "mean_atom_of_the_channel_faces": {"bonds_to_insulator_anions": 2.0, "bonds_to_insulator_cations": 0.062, "bonds_along_the_face": 0.0, "share_with_under_four_bonds": 0.062}, "largest_force_left_ev_angstrom": 0.047, "quench_ps": 14.4, "structure_from_learned_potential": {"lattice_angstrom": [[11.347, 0.0, 0.0], [0.0, 11.347, 0.0], [0.0, 0.0, 32.386]], "sites_fractional": [["Al", 0.9668, 0.9634, 0.4427], ["Ga", 0.27, 0.2665, 0.4339], ["Al", 0.0159, 0.5149, 0.4391], ["Ga", 0.2296, 0.7275, 0.4366], ["Al", 0.5273, 0.0153, 0.4406], ["Ga", 0.7162, 0.2268, 0.4322], ["Al", 0.5588, 0.5445, 0.4434], ["Ga", 0.7643, 0.7516, 0.4332], ["As", 0.1241, 0.3744, 0.3955], ["As", 0.3821, 0.1221, 0.3957], ["As", 0.1216, 0.8763, 0.396], ["As", 0.3861, 0.6243, 0.3995], ["As", 0.6201, 0.383, 0.3936], ["As", 0.8737, 0.1172, 0.3971], ["As", 0.6287, 0.8794, 0.3937], ["As", 0.8819, 0.6168, 0.3913], ["Al", 0.9966, 0.2456, 0.352], ["Ga", 0.2486, 0.9987, 0.3518], ["Al", 0.0021, 0.7502, 0.3505], ["Ga", 0.2561, 0.5036, 0.3522], ["Al", 0.5, 0.2533, 0.3503], ["Ga", 0.7508, 0.0008, 0.35], ["Al", 0.5002, 0.753, 0.3521], ["Ga", 0.7515, 0.4978, 0.3496], ["As", 0.1246, 0.125, 0.3066], ["As", 0.3754, 0.375, 0.3066], ["As", 0.1246, 0.625, 0.3066], ["As", 0.3754, 0.875, 0.3066], ["As", 0.6246, 0.125, 0.3066], ["As", 0.8754, 0.375, 0.3066], ["As", 0.6246, 0.625, 0.3066], ["As", 0.8754, 0.875, 0.3066], ["Al", 0.0, 0.0, 0.2628], ["Ga", 0.25, 0.25, 0.2628], ["Al", 0.0, 0.5, 0.2628], ["Ga", 0.25, 0.75, 0.2628], ["Al", 0.5, 0.0, 0.2628], ["Ga", 0.75, 0.25, 0.2628], ["Al", 0.5, 0.5, 0.2628], ["Ga", 0.75, 0.75, 0.2628], ["As", 0.1246, 0.375, 0.219], ["As", 0.3754, 0.125, 0.219], ["As", 0.1246, 0.875, 0.219], ["As", 0.3754, 0.625, 0.219], ["As", 0.6246, 0.375, 0.219], ["As", 0.8754, 0.125, 0.219], ["As", 0.6246, 0.875, 0.219], ["As", 0.8754, 0.625, 0.219], ["Al", 0.0, 0.25, 0.1752], ["Ga", 0.25, 0.0, 0.1752], ["Al", 0.0, 0.75, 0.1752], ["Ga", 0.25, 0.5, 0.1752], ["Al", 0.5, 0.25, 0.1752], ["Ga", 0.75, 0.0, 0.1752], ["Al", 0.5, 0.75, 0.1752], ["Ga", 0.75, 0.5, 0.1752], ["As", 0.1246, 0.125, 0.1314], ["As", 0.3754, 0.375, 0.1314], ["As", 0.1246, 0.625, 0.1314], ["As", 0.3754, 0.875, 0.1314], ["As", 0.6246, 0.125, 0.1314], ["As", 0.8754, 0.375, 0.1314], ["As", 0.6246, 0.625, 0.1314], ["As", 0.8754, 0.875, 0.1314], ["Al", 0.0056, 0.9969, 0.0867], ["Ga", 0.2532, 0.2456, 0.0853], ["Al", 0.9966, 0.5074, 0.0872], ["Ga", 0.2502, 0.7496, 0.0842], ["Al", 0.4905, 0.0103, 0.0863], ["Ga", 0.7573, 0.2395, 0.0894], ["Al", 0.4958, 0.5083, 0.0876], ["Ga", 0.7462, 0.7473, 0.0873], ["As", 0.1292, 0.3869, 0.0463], ["As", 0.3805, 0.1354, 0.037], ["As", 0.1173, 0.8694, 0.0387], ["As", 0.3927, 0.6438, 0.0375], ["As", 0.6183, 0.3628, 0.0534], ["As", 0.8923, 0.1316, 0.0426], ["As", 0.6163, 0.877, 0.0463], ["As", 0.8629, 0.6224, 0.0415], ["Al", 0.9925, 0.2929, 0.998], ["Ga", 0.262, 0.989, 0.9986], ["Al", 0.9651, 0.7603, 0.9952], ["Ga", 0.2737, 0.4938, 0.0043], ["Al", 0.5157, 0.3127, 0.9896], ["Ga", 0.766, 0.9878, 0.0107], ["Al", 0.4908, 0.8123, 0.9869], ["Ga", 0.7567, 0.4519, 0.007], ["O", 0.0683, 0.5721, 0.8703], ["O", 0.0825, 0.5896, 0.5711], ["O", 0.0113, 0.2393, 0.7183], ["O", 0.7711, 0.9908, 0.5258], ["O", 0.6138, 0.1246, 0.5965], ["O", 0.4465, 0.9373, 0.477], ["Ti", 0.3795, 0.4566, 0.7555], ["Ti", 0.4005, 0.8812, 0.7092], ["Ti", 0.1438, 0.5015, 0.8228], ["O", 0.5869, 0.8012, 0.9442], ["O", 0.9797, 0.9492, 0.8419], ["O", 0.0303, 0.9888, 0.7596], ["O", 0.2155, 0.4753, 0.7571], ["Ti", 0.8428, 0.8776, 0.5523], ["O", 0.387, 0.3933, 0.9759], ["O", 0.3174, 0.5262, 0.8734], ["O", 0.9583, 0.4688, 0.4868], ["Ti", 0.9276, 0.8841, 0.7398], ["O", 0.0008, 0.1653, 0.809], ["Ti", 0.6367, 0.0186, 0.7739], ["O", 0.2466, 0.1333, 0.786], ["O", 0.7223, 0.9656, 0.8897], ["Ti", 0.7414, 0.851, 0.9329], ["O", 0.7145, 0.3584, 0.6597], ["O", 0.4979, 0.1489, 0.7822], ["Ti", 0.3677, 0.1416, 0.7467], ["O", 0.7478, 0.1169, 0.6932], ["O", 0.1963, 0.0351, 0.9471], ["Y", 0.8405, 0.5407, 0.7654], ["O", 0.8526, 0.2703, 0.5554], ["Y", 0.8933, 0.3515, 0.684], ["O", 0.0983, 0.2535, 0.963], ["O", 0.9641, 0.517, 0.7081], ["O", 0.2046, 0.3514, 0.8269], ["O", 0.0181, 0.4667, 0.7939], ["O", 0.751, 0.462, 0.8955], ["Ti", 0.3398, 0.9711, 0.6007], ["O", 0.323, 0.0232, 0.7126], ["Ti", 0.6094, 0.0667, 0.6739], ["O", 0.0241, 0.6766, 0.9555], ["O", 0.6574, 0.6508, 0.4568], ["O", 0.6886, 0.9453, 0.6463], ["Ti", 0.4866, 0.2144, 0.6018], ["O", 0.1097, 0.627, 0.4555], ["Ti", 0.3079, 0.7693, 0.806], ["O", 0.3879, 0.8308, 0.7623], ["Y", 0.5619, 0.8049, 0.6187], ["O", 0.7221, 0.7965, 0.5808], ["O", 0.8646, 0.7075, 0.5335], ["O", 0.5574, 0.5425, 0.6585], ["Ti", 0.5497, 0.6226, 0.7074], ["O", 0.5506, 0.9973, 0.722], ["O", 0.5054, 0.4574, 0.4826], ["O", 0.3015, 0.308, 0.486], ["O", 0.8813, 0.8441, 0.4581], ["O", 0.4365, 0.9435, 0.6446], ["Ti", 0.8417, 0.3921, 0.5147], ["O", 0.7038, 0.4752, 0.8146], ["O", 0.8549, 0.6494, 0.8263], ["Ti", 0.2413, 0.737, 0.6413], ["Ti", 0.3547, 0.8789, 0.5153], ["O", 0.5992, 0.9125, 0.8082], ["Ti", 0.7382, 0.5809, 0.8564], ["O", 0.3642, 0.8828, 0.969], ["O", 0.3256, 0.2927, 0.7352], ["O", 0.1895, 0.8822, 0.8141], ["Ti", 0.6056, 0.0893, 0.9197], ["O", 0.6968, 0.2078, 0.8907], ["O", 0.577, 0.6325, 0.8576], ["Y", 0.0248, 0.7564, 0.8342], ["Ti", 0.0945, 0.0186, 0.531], ["O", 0.5079, 0.2612, 0.5437], ["Ti", 0.4553, 0.5254, 0.8426], ["Ti", 0.3395, 0.4191, 0.919], ["Y", 0.6812, 0.1567, 0.5308], ["O", 0.8008, 0.3405, 0.7474], ["O", 0.1732, 0.6618, 0.8012], ["O", 0.9877, 0.1445, 0.9012], ["Ti", 0.0996, 0.0296, 0.8156], ["O", 0.7558, 0.2958, 0.483], ["O", 0.3934, 0.5757, 0.7201], ["Y", 0.6349, 0.3192, 0.782], ["O", 0.6817, 0.6161, 0.7358], ["Ti", 0.8445, 0.0069, 0.6487], ["Y", 0.8804, 0.147, 0.7533], ["Y", 0.2913, 0.9261, 0.8996], ["Y", 0.8517, 0.0993, 0.8594], ["Ti", 0.4656, 0.5382, 0.6019], ["O", 0.9066, 0.1665, 0.637], ["O", 0.2563, 0.9908, 0.5369], ["O", 0.3805, 0.4843, 0.5572], ["O", 0.436, 0.8725, 0.5662], ["Y", 0.1328, 0.294, 0.7641], ["O", 0.4963, 0.4029, 0.8928], ["O", 0.0059, 0.3842, 0.62], ["O", 0.5369, 0.3999, 0.7286], ["O", 0.0479, 0.0454, 0.4794], ["O", 0.8532, 0.8603, 0.9775], ["O", 0.4537, 0.3852, 0.8092], ["Y", 0.5717, 0.8307, 0.8664], ["O", 0.5174, 0.2037, 0.666], ["O", 0.2331, 0.5314, 0.948], ["Ti", 0.761, 0.6339, 0.5697], ["O", 0.35, 0.1313, 0.5993], ["O", 0.5239, 0.773, 0.688], ["Y", 0.1146, 0.6199, 0.727], ["O", 0.1616, 0.7767, 0.8954], ["O", 0.7289, 0.1429, 0.7997], ["O", 0.4807, 0.3759, 0.6192], ["O", 0.6178, 0.1225, 0.4624], ["O", 0.6324, 0.4148, 0.9665], ["O", 0.2664, 0.7824, 0.6934], ["O", 0.0197, 0.8786, 0.5387], ["O", 0.7904, 0.956, 0.757], ["O", 0.9273, 0.9171, 0.6847], ["Y", 0.0515, 0.6947, 0.5165], ["O", 0.8626, 0.5952, 0.6118], ["O", 0.8731, 0.3712, 0.983], ["Ti", 0.1323, 0.165, 0.9194], ["O", 0.8896, 0.9538, 0.6001], ["O", 0.7496, 0.494, 0.5395], ["Ti", 0.1307, 0.6359, 0.9179], ["O", 0.2078, 0.0809, 0.8644], ["O", 0.3744, 0.6665, 0.6206], ["O", 0.7612, 0.7378, 0.8962], ["O", 0.4819, 0.0129, 0.8939], ["O", 0.214, 0.8737, 0.6132], ["O", 0.975, 0.7364, 0.7574], ["Ti", 0.9677, 0.2393, 0.5938], ["Ti", 0.645, 0.3571, 0.9134], ["O", 0.3848, 0.8013, 0.854], ["O", 0.6823, 0.0169, 0.9628], ["O", 0.542, 0.2153, 0.948], ["O", 0.5886, 0.6214, 0.5829], ["Ti", 0.4183, 0.3765, 0.517], ["O", 0.1202, 0.6323, 0.6541], ["O", 0.3948, 0.5999, 0.7988], ["Y", 0.3358, 0.221, 0.8408], ["Ti", 0.0162, 0.5501, 0.6173], ["Ti", 0.5692, 0.3718, 0.6715], ["O", 0.2514, 0.7713, 0.494], ["O", 0.0658, 0.1426, 0.5656], ["O", 0.273, 0.2838, 0.9041]]}, "structure_after_r2scan": {"lattice_angstrom": [[11.347, 0.0, 0.0], [0.0, 11.347, 0.0], [0.0, 0.0, 32.386]], "sites_fractional": [["Al", 0.9706, 0.9635, 0.4417], ["Ga", 0.268, 0.2676, 0.4335], ["Al", 0.0176, 0.5176, 0.4378], ["Ga", 0.2312, 0.7302, 0.4357], ["Al", 0.5252, 0.0199, 0.4398], ["Ga", 0.717, 0.2312, 0.4299], ["Al", 0.5587, 0.5467, 0.4424], ["Ga", 0.7678, 0.7518, 0.4337], ["As", 0.1232, 0.3745, 0.3951], ["As", 0.3803, 0.1244, 0.3953], ["As", 0.1236, 0.8772, 0.3951], ["As", 0.3863, 0.6257, 0.399], ["As", 0.6194, 0.3857, 0.3925], ["As", 0.8737, 0.1179, 0.3971], ["As", 0.63, 0.8801, 0.3951], ["As", 0.8821, 0.6181, 0.3908], ["Al", 0.9967, 0.2454, 0.3515], ["Ga", 0.2491, 0.9998, 0.3509], ["Al", 0.0028, 0.7509, 0.35], ["Ga", 0.2565, 0.5039, 0.3518], ["Al", 0.5, 0.254, 0.3499], ["Ga", 0.7504, 0.0006, 0.3499], ["Al", 0.5016, 0.754, 0.352], ["Ga", 0.7519, 0.4989, 0.3489], ["As", 0.1246, 0.125, 0.3066], ["As", 0.3754, 0.375, 0.3066], ["As", 0.1246, 0.625, 0.3066], ["As", 0.3754, 0.875, 0.3066], ["As", 0.6246, 0.125, 0.3066], ["As", 0.8754, 0.375, 0.3066], ["As", 0.6246, 0.625, 0.3066], ["As", 0.8754, 0.875, 0.3066], ["Al", 0.0, 0.0, 0.2628], ["Ga", 0.25, 0.25, 0.2628], ["Al", 0.0, 0.5, 0.2628], ["Ga", 0.25, 0.75, 0.2628], ["Al", 0.5, 0.0, 0.2628], ["Ga", 0.75, 0.25, 0.2628], ["Al", 0.5, 0.5, 0.2628], ["Ga", 0.75, 0.75, 0.2628], ["As", 0.1246, 0.375, 0.219], ["As", 0.3754, 0.125, 0.219], ["As", 0.1246, 0.875, 0.219], ["As", 0.3754, 0.625, 0.219], ["As", 0.6246, 0.375, 0.219], ["As", 0.8754, 0.125, 0.219], ["As", 0.6246, 0.875, 0.219], ["As", 0.8754, 0.625, 0.219], ["Al", 0.0, 0.25, 0.1752], ["Ga", 0.25, 0.0, 0.1752], ["Al", 0.0, 0.75, 0.1752], ["Ga", 0.25, 0.5, 0.1752], ["Al", 0.5, 0.25, 0.1752], ["Ga", 0.75, 0.0, 0.1752], ["Al", 0.5, 0.75, 0.1752], ["Ga", 0.75, 0.5, 0.1752], ["As", 0.1246, 0.125, 0.1314], ["As", 0.3754, 0.375, 0.1314], ["As", 0.1246, 0.625, 0.1314], ["As", 0.3754, 0.875, 0.1314], ["As", 0.6246, 0.125, 0.1314], ["As", 0.8754, 0.375, 0.1314], ["As", 0.6246, 0.625, 0.1314], ["As", 0.8754, 0.875, 0.1314], ["Al", 0.0053, 0.9964, 0.0866], ["Ga", 0.2533, 0.2453, 0.0861], ["Al", 0.9964, 0.5064, 0.0873], ["Ga", 0.2499, 0.7485, 0.0849], ["Al", 0.4924, 0.0088, 0.0864], ["Ga", 0.7579, 0.239, 0.0898], ["Al", 0.497, 0.5066, 0.0877], ["Ga", 0.7472, 0.7461, 0.0881], ["As", 0.1269, 0.3826, 0.0466], ["As", 0.3799, 0.1338, 0.037], ["As", 0.1152, 0.8651, 0.0391], ["As", 0.3909, 0.6398, 0.0375], ["As", 0.6146, 0.3578, 0.0537], ["As", 0.8902, 0.1296, 0.0421], ["As", 0.6148, 0.8716, 0.0468], ["As", 0.8593, 0.618, 0.0418], ["Al", 0.9889, 0.2895, 0.9984], ["Ga", 0.2606, 0.9839, 0.0001], ["Al", 0.9625, 0.7547, 0.9963], ["Ga", 0.2713, 0.4879, 0.0052], ["Al", 0.5094, 0.2998, 0.9908], ["Ga", 0.764, 0.983, 0.0116], ["Al", 0.4865, 0.8033, 0.9886], ["Ga", 0.7525, 0.4471, 0.0073], ["O", 0.0628, 0.5607, 0.8716], ["O", 0.0698, 0.5988, 0.5677], ["O", 0.0068, 0.2306, 0.7199], ["O", 0.7787, 0.0019, 0.5249], ["O", 0.6119, 0.1245, 0.5894], ["O", 0.4468, 0.9475, 0.4786], ["Ti", 0.3777, 0.4487, 0.7566], ["Ti", 0.3858, 0.8699, 0.7098], ["Ti", 0.1391, 0.4912, 0.825], ["O", 0.5811, 0.7918, 0.9452], ["O", 0.9753, 0.9384, 0.8445], ["O", 0.0191, 0.979, 0.7616], ["O", 0.215, 0.4638, 0.7526], ["Ti", 0.8376, 0.8849, 0.5529], ["O", 0.3838, 0.386, 0.9766], ["O", 0.3136, 0.5177, 0.8755], ["O", 0.9541, 0.481, 0.486], ["Ti", 0.9172, 0.8769, 0.7414], ["O", 0.9973, 0.155, 0.811], ["Ti", 0.6297, 0.013, 0.7783], ["O", 0.2404, 0.1193, 0.788], ["O", 0.7174, 0.9545, 0.8911], ["Ti", 0.7369, 0.8411, 0.9346], ["O", 0.7143, 0.3608, 0.6602], ["O", 0.4862, 0.1398, 0.7909], ["Ti", 0.3658, 0.1246, 0.7506], ["O", 0.7451, 0.1177, 0.6966], ["O", 0.1929, 0.0291, 0.9487], ["Y", 0.8376, 0.5318, 0.7674], ["O", 0.8466, 0.2807, 0.5537], ["Y", 0.891, 0.3457, 0.6857], ["O", 0.0953, 0.2506, 0.9632], ["O", 0.9592, 0.5095, 0.711], ["O", 0.2077, 0.3437, 0.8262], ["O", 0.0176, 0.4525, 0.7947], ["O", 0.7441, 0.452, 0.8965], ["Ti", 0.3318, 0.9692, 0.602], ["O", 0.3126, 0.0119, 0.7146], ["Ti", 0.6048, 0.0673, 0.6791], ["O", 0.0194, 0.6699, 0.9563], ["O", 0.6601, 0.6501, 0.4564], ["O", 0.6783, 0.9527, 0.6476], ["Ti", 0.488, 0.2129, 0.5988], ["O", 0.1118, 0.6292, 0.4542], ["Ti", 0.3014, 0.758, 0.8073], ["O", 0.3802, 0.8196, 0.7633], ["Y", 0.554, 0.8076, 0.6193], ["O", 0.7109, 0.8056, 0.5797], ["O", 0.8546, 0.7183, 0.5329], ["O", 0.5534, 0.5412, 0.6599], ["Ti", 0.5499, 0.6237, 0.7083], ["O", 0.5366, 0.0088, 0.7273], ["O", 0.5032, 0.4621, 0.482], ["O", 0.2974, 0.3138, 0.4853], ["O", 0.8937, 0.8383, 0.4585], ["O", 0.4229, 0.9371, 0.6467], ["Ti", 0.8364, 0.4033, 0.5129], ["O", 0.6989, 0.467, 0.8157], ["O", 0.8517, 0.6383, 0.8281], ["Ti", 0.2308, 0.7327, 0.6408], ["Ti", 0.3508, 0.886, 0.5153], ["O", 0.593, 0.9024, 0.8109], ["Ti", 0.7331, 0.5716, 0.8584], ["O", 0.3611, 0.8766, 0.9703], ["O", 0.328, 0.2748, 0.7383], ["O", 0.1806, 0.8696, 0.8137], ["Ti", 0.6009, 0.079, 0.9207], ["O", 0.6922, 0.1968, 0.8919], ["O", 0.5711, 0.6232, 0.8588], ["Y", 0.0195, 0.7465, 0.8351], ["Ti", 0.0891, 0.0241, 0.5307], ["O", 0.5038, 0.2684, 0.5418], ["Ti", 0.4503, 0.516, 0.8443], ["Ti", 0.3342, 0.4081, 0.9203], ["Y", 0.679, 0.1651, 0.5267], ["O", 0.7971, 0.3333, 0.749], ["O", 0.1658, 0.6483, 0.8018], ["O", 0.9841, 0.1335, 0.9028], ["Ti", 0.0956, 0.0192, 0.8185], ["O", 0.755, 0.3064, 0.4803], ["O", 0.4001, 0.572, 0.7233], ["Y", 0.6309, 0.3121, 0.7835], ["O", 0.6806, 0.61, 0.7369], ["Ti", 0.8371, 0.0111, 0.65], ["Y", 0.8765, 0.14, 0.7556], ["Y", 0.2875, 0.916, 0.9026], ["Y", 0.8478, 0.089, 0.8618], ["Ti", 0.4613, 0.5375, 0.6026], ["O", 0.8958, 0.1705, 0.6365], ["O", 0.2498, 0.9945, 0.5378], ["O", 0.3783, 0.4886, 0.5577], ["O", 0.4271, 0.8734, 0.5675], ["Y", 0.1337, 0.2833, 0.7647], ["O", 0.489, 0.39, 0.8929], ["O", 0.997, 0.3884, 0.6187], ["O", 0.5331, 0.3854, 0.7286], ["O", 0.0506, 0.0476, 0.4783], ["O", 0.8506, 0.8544, 0.9781], ["O", 0.4513, 0.3803, 0.8093], ["Y", 0.5657, 0.821, 0.8693], ["O", 0.5233, 0.1997, 0.6625], ["O", 0.2287, 0.5224, 0.9488], ["Ti", 0.7521, 0.6427, 0.5688], ["O", 0.3517, 0.1284, 0.5992], ["O", 0.5214, 0.7754, 0.6898], ["Y", 0.1083, 0.6127, 0.7273], ["O", 0.1598, 0.7649, 0.896], ["O", 0.7237, 0.1371, 0.802], ["O", 0.4815, 0.3754, 0.6187], ["O", 0.6188, 0.1269, 0.4603], ["O", 0.6268, 0.4011, 0.9668], ["O", 0.2564, 0.7712, 0.6941], ["O", 0.0142, 0.8854, 0.5395], ["O", 0.7797, 0.949, 0.7591], ["O", 0.9154, 0.92, 0.6868], ["Y", 0.0373, 0.7049, 0.5118], ["O", 0.8537, 0.6045, 0.6109], ["O", 0.8704, 0.3693, 0.9831], ["Ti", 0.1289, 0.1577, 0.9211], ["O", 0.8831, 0.9526, 0.6025], ["O", 0.7429, 0.5047, 0.5376], ["Ti", 0.1254, 0.6259, 0.9192], ["O", 0.2028, 0.068, 0.8656], ["O", 0.3666, 0.6637, 0.6223], ["O", 0.7549, 0.7268, 0.8978], ["O", 0.4767, 0.0015, 0.895], ["O", 0.2048, 0.8701, 0.6139], ["O", 0.9677, 0.729, 0.7585], ["Ti", 0.9571, 0.2445, 0.5929], ["Ti", 0.6383, 0.3456, 0.9144], ["O", 0.3785, 0.7939, 0.8546], ["O", 0.6773, 0.0086, 0.9638], ["O", 0.5343, 0.2046, 0.9483], ["O", 0.5829, 0.6259, 0.5848], ["Ti", 0.4134, 0.3832, 0.5159], ["O", 0.108, 0.6291, 0.653], ["O", 0.3842, 0.5897, 0.8008], ["Y", 0.3348, 0.207, 0.842], ["Ti", 0.0065, 0.5548, 0.6138], ["Ti", 0.5684, 0.3703, 0.6712], ["O", 0.2509, 0.7797, 0.4925], ["O", 0.0573, 0.1488, 0.5655], ["O", 0.2677, 0.2725, 0.9045]]}, "definitions": "The barrier for holes is the channel's valence edge less the insulator's, and that for electrons is the insulator's conduction edge less the channel's. By our own rule, the glass's valence edge passes over one filled level for every 20 anions, which in oxides usually puts it 0.2 to 0.7 eV under the highest, and with nitrogen can put it further. Its conduction edge passes over up to as many empty levels that are spread over fewer than ten atoms.", "run_times": ["r²SCAN and HSE06 on the channel's crystal in our DFT code (8 atoms): 41 s on 16 vCPUs (AMD EPYC).", "melt, quench and vibrations of the glass with PET-MAD, 6 runs (97 atoms): 1,514 to 4,468 s each on 4 vCPUs (AMD EPYC).", "r²SCAN relaxation of the glass in our DFT code, 6 runs (97 atoms): 209 to 408 s each on 16 vCPUs (AMD EPYC).", "levels of the glass in our DFT code, once with HSE06 and twice with dielectric-dependent PBE0, 6 runs (97 atoms): 216 to 552 s each on 16 vCPUs (AMD EPYC, Intel Xeon).", "melt and quench of the insulator on the channel with PET-MAD, 10 runs (231 atoms): 624 to 1,528 s each on 16 vCPUs (AMD EPYC, Intel Xeon).", "r²SCAN relaxation of the stack in our DFT code, 10 runs (231 atoms): 316 to 683 s each on 16 vCPUs (Intel Xeon)."]}